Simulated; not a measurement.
{"series": "A film of tetragonal (P4mm) BaTiO₃ (001), 13 cation planes thick, ending in TiO₂, at the polar bulk's lattice, between two like electrodes", "what_changes": "both electrodes", "about": "These values are gathered from the members' own records, and the series may have further members that aren't given here. A pair of members is compared in the methods that have both. The methods disagree on it if two put it in opposite orders, each by more than any stated margin, and it's otherwise too close to tell if one is within that margin. Signs are counted likewise. A percentage is null where the mean size is within the margin. Agreement between methods doesn't show that they're right.", "quantities": [{"quantity": "the electron barrier at the top electrode, with the polarisation pointing towards it, with HSE06's band edges, in eV", "methods_and_checks": ["Each is a shorted, periodic stack at 0 K, relaxed in r²SCAN+rVV10 in VASP from one domain, with interfaces that the learned potential PET-MAD proposed. The other methods are single points on that structure. The electrodes are strained onto the film, by amounts and in cells that can differ between members. An alloy is one ordered arrangement. A stack with an electrode of pure Fe, Co or Ni has collinear spin, and any other has no spin, even if it's magnetic. A barrier is the distance from the Fermi level to the film's band edge, extrapolated to its outermost cations along the straight line of the electrostatic potential at its middle's atoms, whose slope is the field. In a polar (001) fluorite that line is fitted with a tail from each face, which falls to 31% a plane, so its field is the one that the middle would have without the faces' distortions. The values with HSE06's edges are r²SCAN+rVV10's, moved by HSE06's shift of the edge in the film's bulk, so for one bulk their changes are r²SCAN+rVV10's own. These ideal interfaces miss our marks against measured ones, which are rough, oxidised and full of defects. Our 52 barriers with HSE06's edges are a mean of 0.6 eV (28%) off, counting three that we couldn't calculate as wholly wrong, and their changes between electrodes 0.47 eV (94%), with 71% of signs right. In GaN the Fermi level always came out too near the valence band, by up to 1.2 eV. In our own tests, HSE06 in the whole stack differed from its edges alone by a mean of 0.15 eV, and by up to 0.7 (25%). An electrode twice as thick moved two stacks' barriers by up to 0.07 eV (3%), and Quantum ESPRESSO matched VASP's PBEsol barriers to a mean of 0.01 eV (under 1%). Faces of nearly the same energy can have very different barriers, and the search can miss a lower one. Between HfO₂, Hf₀.₅Zr₀.₅O₂ and ZrO₂ on one electrode, beyond the usual shift between those films, 30% of the barriers differed by over 0.25 eV (14% of their mean), and the worst by 2.5 eV, which can reverse the change on switching. So such a difference may come from the face that was found, and not from the film or electrode."]}, {"quantity": "the electron barrier at the top electrode, with the polarisation pointing towards it, in eV", "methods_and_checks": ["Each is a shorted, periodic stack at 0 K, relaxed in r²SCAN+rVV10 in VASP from one domain, with interfaces that the learned potential PET-MAD proposed. The other methods are single points on that structure. The electrodes are strained onto the film, by amounts and in cells that can differ between members. An alloy is one ordered arrangement. A stack with an electrode of pure Fe, Co or Ni has collinear spin, and any other has no spin, even if it's magnetic. A barrier is the distance from the Fermi level to the film's band edge, extrapolated to its outermost cations along the straight line of the electrostatic potential at its middle's atoms, whose slope is the field. In a polar (001) fluorite that line is fitted with a tail from each face, which falls to 31% a plane, so its field is the one that the middle would have without the faces' distortions. These ideal interfaces miss our marks against measured ones, which are rough, oxidised and full of defects. Our 52 barriers with HSE06's edges are a mean of 0.6 eV (28%) off, counting three that we couldn't calculate as wholly wrong, and their changes between electrodes 0.47 eV (94%), with 71% of signs right. In GaN the Fermi level always came out too near the valence band, by up to 1.2 eV. In our own tests, HSE06 in the whole stack differed from its edges alone by a mean of 0.15 eV, and by up to 0.7 (25%). An electrode twice as thick moved two stacks' barriers by up to 0.07 eV (3%), and Quantum ESPRESSO matched VASP's PBEsol barriers to a mean of 0.01 eV (under 1%). Faces of nearly the same energy can have very different barriers, and the search can miss a lower one. Between HfO₂, Hf₀.₅Zr₀.₅O₂ and ZrO₂ on one electrode, beyond the usual shift between those films, 30% of the barriers differed by over 0.25 eV (14% of their mean), and the worst by 2.5 eV, which can reverse the change on switching. So such a difference may come from the face that was found, and not from the film or electrode."], "members": [{"member": "Pt(001)", "note": "Its cell has 16 Å², with an electrode strained by up to 1%. It has doubts on the k-mesh. ", "r²SCAN+rVV10": -0.27, "PBEsol": -0.28, "LDA": -0.28, "RPBE": -0.27, "TASK": -0.27}, {"member": "SrO-ended SrRuO₃(001)", "note": "Its cell has 16 Å², with an electrode strained by up to 1%. It has doubts on spin and a band edge that may pin a lower method.", "r²SCAN+rVV10": 0.48, "PBEsol": 0.26, "LDA": 0.23, "RPBE": 0.32, "TASK": 0.62}], "agreement": {"margin": 0.05, "all methods": {"on_each_member's_sign": {"agree": 2, "disagree": 0}, "on_each_pair's_order": {"disagree": 0}}, "PBEsol against r²SCAN+rVV10": {"on_each_member's_sign": {"agree": 2, "disagree": 0}, "on_each_pair's_order": {"disagree": 0}, "mean_difference": -0.115, "mean_absolute_difference_as_percent_of_the_mean_size": 30.7, "mean_absolute_difference_in_changes_between_members_as_percent_of_their_mean_size": 28.0}, "LDA against r²SCAN+rVV10": {"on_each_member's_sign": {"agree": 2, "disagree": 0}, "on_each_pair's_order": {"disagree": 0}, "mean_difference": -0.13, "mean_absolute_difference_as_percent_of_the_mean_size": 34.7, "mean_absolute_difference_in_changes_between_members_as_percent_of_their_mean_size": 32.0}, "RPBE against r²SCAN+rVV10": {"on_each_member's_sign": {"agree": 2, "disagree": 0}, "on_each_pair's_order": {"disagree": 0}, "mean_difference": -0.08, "mean_absolute_difference_as_percent_of_the_mean_size": 21.3, "mean_absolute_difference_in_changes_between_members_as_percent_of_their_mean_size": 21.3}, "TASK against r²SCAN+rVV10": {"on_each_member's_sign": {"agree": 2, "disagree": 0}, "on_each_pair's_order": {"disagree": 0}, "mean_difference": 0.07, "mean_absolute_difference_as_percent_of_the_mean_size": 18.7, "mean_absolute_difference_in_changes_between_members_as_percent_of_their_mean_size": 18.7}}}, {"quantity": "the electron barrier at the top electrode, with the polarisation pointing away from it, with HSE06's band edges, in eV", "methods_and_checks": ["Each is a shorted, periodic stack at 0 K, relaxed in r²SCAN+rVV10 in VASP from one domain, with interfaces that the learned potential PET-MAD proposed. The other methods are single points on that structure. The electrodes are strained onto the film, by amounts and in cells that can differ between members. An alloy is one ordered arrangement. A stack with an electrode of pure Fe, Co or Ni has collinear spin, and any other has no spin, even if it's magnetic. A barrier is the distance from the Fermi level to the film's band edge, extrapolated to its outermost cations along the straight line of the electrostatic potential at its middle's atoms, whose slope is the field. In a polar (001) fluorite that line is fitted with a tail from each face, which falls to 31% a plane, so its field is the one that the middle would have without the faces' distortions. The values with HSE06's edges are r²SCAN+rVV10's, moved by HSE06's shift of the edge in the film's bulk, so for one bulk their changes are r²SCAN+rVV10's own. These ideal interfaces miss our marks against measured ones, which are rough, oxidised and full of defects. Our 52 barriers with HSE06's edges are a mean of 0.6 eV (28%) off, counting three that we couldn't calculate as wholly wrong, and their changes between electrodes 0.47 eV (94%), with 71% of signs right. In GaN the Fermi level always came out too near the valence band, by up to 1.2 eV. In our own tests, HSE06 in the whole stack differed from its edges alone by a mean of 0.15 eV, and by up to 0.7 (25%). An electrode twice as thick moved two stacks' barriers by up to 0.07 eV (3%), and Quantum ESPRESSO matched VASP's PBEsol barriers to a mean of 0.01 eV (under 1%). Faces of nearly the same energy can have very different barriers, and the search can miss a lower one. Between HfO₂, Hf₀.₅Zr₀.₅O₂ and ZrO₂ on one electrode, beyond the usual shift between those films, 30% of the barriers differed by over 0.25 eV (14% of their mean), and the worst by 2.5 eV, which can reverse the change on switching. So such a difference may come from the face that was found, and not from the film or electrode."], "members": [{"member": "Pt(001)", "note": "Its cell has 16 Å², with an electrode strained by up to 1%. It has doubts on the k-mesh. ", "HSE06's edges on r²SCAN+rVV10's line-up": 0.62}, {"member": "SrO-ended SrRuO₃(001)", "note": "Its cell has 16 Å², with an electrode strained by up to 1%. It has doubts on spin and a band edge that may pin a lower method.", "HSE06's edges on r²SCAN+rVV10's line-up": 1.41}]}, {"quantity": "the electron barrier at the top electrode, with the polarisation pointing away from it, in eV", "methods_and_checks": ["Each is a shorted, periodic stack at 0 K, relaxed in r²SCAN+rVV10 in VASP from one domain, with interfaces that the learned potential PET-MAD proposed. The other methods are single points on that structure. The electrodes are strained onto the film, by amounts and in cells that can differ between members. An alloy is one ordered arrangement. A stack with an electrode of pure Fe, Co or Ni has collinear spin, and any other has no spin, even if it's magnetic. A barrier is the distance from the Fermi level to the film's band edge, extrapolated to its outermost cations along the straight line of the electrostatic potential at its middle's atoms, whose slope is the field. In a polar (001) fluorite that line is fitted with a tail from each face, which falls to 31% a plane, so its field is the one that the middle would have without the faces' distortions. These ideal interfaces miss our marks against measured ones, which are rough, oxidised and full of defects. Our 52 barriers with HSE06's edges are a mean of 0.6 eV (28%) off, counting three that we couldn't calculate as wholly wrong, and their changes between electrodes 0.47 eV (94%), with 71% of signs right. In GaN the Fermi level always came out too near the valence band, by up to 1.2 eV. In our own tests, HSE06 in the whole stack differed from its edges alone by a mean of 0.15 eV, and by up to 0.7 (25%). An electrode twice as thick moved two stacks' barriers by up to 0.07 eV (3%), and Quantum ESPRESSO matched VASP's PBEsol barriers to a mean of 0.01 eV (under 1%). Faces of nearly the same energy can have very different barriers, and the search can miss a lower one. Between HfO₂, Hf₀.₅Zr₀.₅O₂ and ZrO₂ on one electrode, beyond the usual shift between those films, 30% of the barriers differed by over 0.25 eV (14% of their mean), and the worst by 2.5 eV, which can reverse the change on switching. So such a difference may come from the face that was found, and not from the film or electrode."], "members": [{"member": "Pt(001)", "note": "Its cell has 16 Å², with an electrode strained by up to 1%. It has doubts on the k-mesh. ", "r²SCAN+rVV10": 0.23, "PBEsol": 0.15, "LDA": 0.14, "RPBE": 0.17, "TASK": 0.32}, {"member": "SrO-ended SrRuO₃(001)", "note": "Its cell has 16 Å², with an electrode strained by up to 1%. It has doubts on spin and a band edge that may pin a lower method.", "r²SCAN+rVV10": 1.02, "PBEsol": 0.76, "LDA": 0.72, "RPBE": 0.82, "TASK": 1.23}], "agreement": {"margin": 0.05, "all methods": {"on_each_member's_sign": {"agree": 2, "disagree": 0}, "on_each_pair's_order": {"disagree": 0}}, "PBEsol against r²SCAN+rVV10": {"on_each_member's_sign": {"agree": 2, "disagree": 0}, "on_each_pair's_order": {"disagree": 0}, "mean_difference": -0.17, "mean_absolute_difference_as_percent_of_the_mean_size": 27.2, "mean_absolute_difference_in_changes_between_members_as_percent_of_their_mean_size": 22.8}, "LDA against r²SCAN+rVV10": {"on_each_member's_sign": {"agree": 2, "disagree": 0}, "on_each_pair's_order": {"disagree": 0}, "mean_difference": -0.195, "mean_absolute_difference_as_percent_of_the_mean_size": 31.2, "mean_absolute_difference_in_changes_between_members_as_percent_of_their_mean_size": 26.6}, "RPBE against r²SCAN+rVV10": {"on_each_member's_sign": {"agree": 2, "disagree": 0}, "on_each_pair's_order": {"disagree": 0}, "mean_difference": -0.13, "mean_absolute_difference_as_percent_of_the_mean_size": 20.8, "mean_absolute_difference_in_changes_between_members_as_percent_of_their_mean_size": 17.7}, "TASK against r²SCAN+rVV10": {"on_each_member's_sign": {"agree": 2, "disagree": 0}, "on_each_pair's_order": {"disagree": 0}, "mean_difference": 0.15, "mean_absolute_difference_as_percent_of_the_mean_size": 24.0, "mean_absolute_difference_in_changes_between_members_as_percent_of_their_mean_size": 15.2}}}, {"quantity": "the upward polarisation in the film's middle, as a share of the bulk's at the same strain, after relaxing from the upward state", "methods_and_checks": ["Each is a shorted, periodic stack at 0 K, relaxed in r²SCAN+rVV10 in VASP from one domain, with interfaces that the learned potential PET-MAD proposed. The other methods are single points on that structure. The electrodes are strained onto the film, by amounts and in cells that can differ between members. An alloy is one ordered arrangement. A stack with an electrode of pure Fe, Co or Ni has collinear spin, and any other has no spin, even if it's magnetic. The barriers' changes on switching also miss our mark. Eight are a mean of 0.7 eV (130%) from measured ones, which is worse than guessing no change. SrRuO₃'s screening length on BaTiO₃ is 2.1 and 3.4 times two measured ones. An electrode twice as thick moved two stacks' changes by 0.05 eV (14 and 10%). Faces of nearly the same energy can have very different barriers, and the search can miss a lower one. Between HfO₂, Hf₀.₅Zr₀.₅O₂ and ZrO₂ on one electrode, beyond the usual shift between those films, 30% of the barriers differed by over 0.25 eV (14% of their mean), and the worst by 2.5 eV, which can reverse the change on switching. So such a difference may come from the face that was found, and not from the film or electrode."], "members": [{"member": "Pt(001)", "note": "Its cell has 16 Å², with an electrode strained by up to 1%. It has doubts on the k-mesh. ", "r²SCAN+rVV10": 0.59}, {"member": "SrO-ended SrRuO₃(001)", "note": "Its cell has 16 Å², with an electrode strained by up to 1%. It has doubts on spin and a band edge that may pin a lower method.", "r²SCAN+rVV10": 0.48}]}, {"quantity": "the top electrode's electron barrier with the polarisation pointing away from it, less that with it pointing towards it, in eV", "methods_and_checks": ["Each is a shorted, periodic stack at 0 K, relaxed in r²SCAN+rVV10 in VASP from one domain, with interfaces that the learned potential PET-MAD proposed. The other methods are single points on that structure. The electrodes are strained onto the film, by amounts and in cells that can differ between members. An alloy is one ordered arrangement. A stack with an electrode of pure Fe, Co or Ni has collinear spin, and any other has no spin, even if it's magnetic. A barrier is the distance from the Fermi level to the film's band edge, extrapolated to its outermost cations along the straight line of the electrostatic potential at its middle's atoms, whose slope is the field. In a polar (001) fluorite that line is fitted with a tail from each face, which falls to 31% a plane, so its field is the one that the middle would have without the faces' distortions. A cubic electrode on a perovskite starts from one registry in both polarities, and otherwise each polarity has its own lowest interfaces. A change in their bonding can outweigh the imperfect screening, and reverse the sign. The barriers' changes on switching also miss our mark. Eight are a mean of 0.7 eV (130%) from measured ones, which is worse than guessing no change. SrRuO₃'s screening length on BaTiO₃ is 2.1 and 3.4 times two measured ones. An electrode twice as thick moved two stacks' changes by 0.05 eV (14 and 10%). Faces of nearly the same energy can have very different barriers, and the search can miss a lower one. Between HfO₂, Hf₀.₅Zr₀.₅O₂ and ZrO₂ on one electrode, beyond the usual shift between those films, 30% of the barriers differed by over 0.25 eV (14% of their mean), and the worst by 2.5 eV, which can reverse the change on switching. So such a difference may come from the face that was found, and not from the film or electrode."]}, {"quantity": "the top electrode's effective screening length, in Å", "methods_and_checks": ["Each is a shorted, periodic stack at 0 K, relaxed in r²SCAN+rVV10 in VASP from one domain, with interfaces that the learned potential PET-MAD proposed. The other methods are single points on that structure. The electrodes are strained onto the film, by amounts and in cells that can differ between members. An alloy is one ordered arrangement. A stack with an electrode of pure Fe, Co or Ni has collinear spin, and any other has no spin, even if it's magnetic. A barrier is the distance from the Fermi level to the film's band edge, extrapolated to its outermost cations along the straight line of the electrostatic potential at its middle's atoms, whose slope is the field. In a polar (001) fluorite that line is fitted with a tail from each face, which falls to 31% a plane, so its field is the one that the middle would have without the faces' distortions. The effective screening length is ε₀ times the barrier's change on switching, over the displacement field's. A cubic electrode on a perovskite starts from one registry in both polarities, and otherwise each polarity has its own lowest interfaces. A change in their bonding can outweigh the imperfect screening, and reverse the sign. The barriers' changes on switching also miss our mark. Eight are a mean of 0.7 eV (130%) from measured ones, which is worse than guessing no change. SrRuO₃'s screening length on BaTiO₃ is 2.1 and 3.4 times two measured ones. An electrode twice as thick moved two stacks' changes by 0.05 eV (14 and 10%). Faces of nearly the same energy can have very different barriers, and the search can miss a lower one. Between HfO₂, Hf₀.₅Zr₀.₅O₂ and ZrO₂ on one electrode, beyond the usual shift between those films, 30% of the barriers differed by over 0.25 eV (14% of their mean), and the worst by 2.5 eV, which can reverse the change on switching. So such a difference may come from the face that was found, and not from the film or electrode."]}, {"quantity": "the field along the polarisation, in MV/cm", "methods_and_checks": ["Each is a shorted, periodic stack at 0 K, relaxed in r²SCAN+rVV10 in VASP from one domain, with interfaces that the learned potential PET-MAD proposed. The other methods are single points on that structure. The electrodes are strained onto the film, by amounts and in cells that can differ between members. An alloy is one ordered arrangement. A stack with an electrode of pure Fe, Co or Ni has collinear spin, and any other has no spin, even if it's magnetic. A barrier is the distance from the Fermi level to the film's band edge, extrapolated to its outermost cations along the straight line of the electrostatic potential at its middle's atoms, whose slope is the field. In a polar (001) fluorite that line is fitted with a tail from each face, which falls to 31% a plane, so its field is the one that the middle would have without the faces' distortions. A cubic electrode on a perovskite starts from one registry in both polarities, and otherwise each polarity has its own lowest interfaces. A change in their bonding can outweigh the imperfect screening, and reverse the sign. The barriers' changes on switching also miss our mark. Eight are a mean of 0.7 eV (130%) from measured ones, which is worse than guessing no change. SrRuO₃'s screening length on BaTiO₃ is 2.1 and 3.4 times two measured ones. An electrode twice as thick moved two stacks' changes by 0.05 eV (14 and 10%). Faces of nearly the same energy can have very different barriers, and the search can miss a lower one. Between HfO₂, Hf₀.₅Zr₀.₅O₂ and ZrO₂ on one electrode, beyond the usual shift between those films, 30% of the barriers differed by over 0.25 eV (14% of their mean), and the worst by 2.5 eV, which can reverse the change on switching. So such a difference may come from the face that was found, and not from the film or electrode."]}]}